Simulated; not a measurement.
{"formula": "Ba12Cl5F19", "space_group": "P-62m", "property": "band gap under pressure", "method": {"name": "r²SCAN, from cells of slightly less and more volume with the shape and atoms relaxed, at 0 K", "program": "dft", "known_error": "In our tests of r²SCAN on nine mostly stiff crystals without moments, the gap's dE/d ln V was on average 1.0 eV from the measured one and its dE/dP 7 meV per GPa, though a soft crystal's error per GPa can be many times that."}, "notes": ["The remaining notes are on the crystal's structure and ground state.", "The gap of a halide in r²SCAN is typically 25 to 35% too narrow, by our tests."], "caution": "Some of these results are doubtful; see the notes after them.", "structure": {"cell": {"a": 14.08, "c": 4.266}, "sites": [["Ba", "3f", 0.178, 0, 0], ["Ba", "3f", 0.6267, 0, 0], ["Ba", "6k", 0.1662, 0.4755, 0.5], ["Cl", "2c", "1/3", "2/3", 0], ["Cl", "3g", 0.8113, 0, 0.5], ["F", "1a", 0, 0, 0], ["F", "3f", 0.4386, 0, 0], ["F", "3g", 0.2797, 0, 0.5], ["F", "6j", 0.1823, 0.3759, 0], ["F", "6k", 0.1256, 0.6382, 0.5]], "relaxed_in": "r²SCAN", "starting_structure": "a calculated one from the Materials Project"}, "values": {"gap_slope_with_pressure_meV_per_GPa": -1.6, "gap_slope_with_log_volume_eV": 0.09, "least_direct_gap_slope_with_log_volume_eV": 0.09, "hydrostatic_bulk_modulus_GPa": 55.6}, "ground_state": {"method": "r²SCAN", "program": "dft", "energy_above_hull_meV_per_atom": 5, "band_gap_eV": 6.56, "magnetic_order": "none"}, "notes_on_the_results": {"notes": ["With 2% less and more volume (steps of 0.02 in ln V), and the shape and atoms relaxed, the pressure changes by +1.17 and −1.06 GPa, which is a bulk modulus of 55.6 GPa. Each 1% of volume changes a by 0.30% and c by 0.40%.", "The r²SCAN gap changes by −4 meV when squeezed and by 0 meV when stretched, so dE/d ln V is 0.09 eV and dE/dP is −1.6 meV per GPa. The two sides differ, so that slope is rough.", "The gap stays direct, so the least direct gap has nearly the same slope.", "A slope of under 1 eV in the volume is within the method's error, so even its sign is unsure."]}, "run_times": {"this_property": ["r²SCAN relaxation in a fixed cell, 5 runs (36 atoms, 81 k-points): from 23 s (3 steps) to 1.7 min (4 steps) on 16 vCPUs, summing to 4.6 min.", "r²SCAN single point with band energies, 3 runs (36 atoms, 24 k-points): from 33 s to 44 s (both of those: bands at 20 k-points) on 16 vCPUs (Intel Xeon), summing to 2.0 min.", "Together these used 1.7 vCPU-hours."]}}